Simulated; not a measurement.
{"formula": "Ti2Pd5Cu", "space_group": "I4/mmm", "property": "Bader charges", "method": {"name": "r²SCAN, with Bader's analysis of the density", "program": "our DFT code", "known_error": "In our tests on over 100 crystals, our DFT code's and VASP's mean charges of an element differed by 0.01 e in the median, and by about 0.3 e at most, in perchlorates, where our DFT code's match a calculation with all the electrons."}, "notes": ["Sites are numbered by element in the order of the structure's list, and are given only where an element's atoms differ by 0.05 e or more.", "A Bader charge is not an oxidation state: in a salt it's usually smaller, and in an alloy it also counts how the atoms share the space.", "Our own script averages the atoms' charges, and gives any maximum of the density on a bond between two like atoms of a non-metal or metalloid to those atoms.", "Electrons between the atoms, as in an electride, count as an atom's unless the density has a maximum there.", "The remaining notes are on the crystal's structure and ground state.", "r²SCAN can give a metal moments that are too large, or that the real one lacks, and can choose the wrong order."], "caution": "The crystal's structure or ground state is in some doubt; see the notes after the results.", "values": {"mean_charges_e": {"Ti": 1.52, "Pd": -0.59, "Cu": -0.08}, "charges_of_unlike_sites_e": {"Pd1": -0.51, "Pd2": -0.61}, "mean_basin_volumes_Å3": {"Ti": 9.7, "Pd": 16.8, "Cu": 12.8}}, "structure": {"cell": {"a": 5.554, "c": 7.528}, "sites": [["Ti", "4c", 0, 0.5, 0], ["Pd", "2a", 0, 0, 0], ["Pd", "8f", 0.25, 0.25, 0.25], ["Cu", "2b", 0, 0, 0.5]], "relaxed_in": "r²SCAN", "starting_structure": "a calculated one from the Alexandria database"}, "ground_state": {"method": "r²SCAN", "program": "our DFT code", "energy_above_hull_meV_per_atom": 73, "magnetic_order": "antiferromagnetic", "kind_of_order_is_decided_in_this_method": false}, "notes_on_the_results": {"notes": ["The remaining notes are on the crystal's structure and ground state.", "The magnetic order is undecided, since the lowest states are too close to rank with confidence."]}, "run_times": {"this_property": ["Our DFT code, r²SCAN single point with Bader charges (8 atoms, 9×9×9 k-mesh, spin-polarised): 36 s on 16 vCPUs (AMD EPYC)."]}}